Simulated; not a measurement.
{"formula": "Ca4RuN4", "space_group": "P-1", "property": "orbital make-up of the electronic states", "method": {"name": "r²SCAN, with Löwdin's projections of the states", "program": "our DFT code", "known_error": "In our tests on 61 crystals, our DFT code and VASP agreed within 0.05 eV on a centre and 1 point on a share nine times in ten, but another choice of orbitals often changes a share by 10 to 60% of itself, and typically moves a centre by 0.1 eV, or by 0.3 for an early metal's d and 0.7 for a metal's p."}, "notes": ["Our DFT code projects the states on free atoms' orbitals, made orthogonal by Löwdin's method, and our own script averages over energy, so counts and shares are approximate.", "A shell's centre is the mean energy of the middle 80% of its filled states, over all its element's atoms, and its marks are the means around their 10% and 90% points. Its count includes its share of the bonds, so a formally empty shell has one too.", "What a shell has below the lowest energy that is counted, as in the 2s bands of N, O and F, is left out, so its count can be short.", "Energies are from the valence-band top, and states are counted down to −12 eV. A shell may have gaps between its marks, so its centre is a mean and needn't be a level. Weight in a distant band can pull a mark far out, and the centre too.", "The shares of the highest filled and the lowest empty state are means over any states that are degenerate with them. Those within 0.3 eV can differ, since a flatter band nearby can outweigh that state.", "The rest of the states lies in shells that aren't named, such as most elements' outer s, or in no orbital, as between the atoms. Most metals' empty p shells aren't projected on, so their neighbours' counts and shares take in part of that weight.", "The empty d shell of Ca is projected on for the shares, and not for the counts.", "The d shell of Ca is wide enough to take in part of the neighbours' states, so its weight in the filled states can be too high."], "caution": "The crystal's structure or ground state is in some doubt; see the notes after the results.", "values": {"filled_shells": {"Ru 4d": {"electrons_per_atom": 6.3, "centre_eV": -3.98, "lower_mark_eV": -5.8, "upper_mark_eV": -0.4}, "N 2p": {"electrons_per_atom": 4.5, "centre_eV": -3.47, "lower_mark_eV": -5.5, "upper_mark_eV": -1.5}}, "shares_within_0.3_eV_of_the_valence_band_top_percent": {"Ru 4d": 44, "N 2p": 36, "Ca 3d": 14, "the rest": 5}, "shares_within_0.3_eV_of_the_conduction_band_bottom_percent": {"Ca 3d": 32, "Ru 4d": 31, "N 2p": 29, "the rest": 8}, "shares_of_the_highest_filled_state_percent": {"Ru 4d": 42, "N 2p": 37, "Ca 3d": 16, "the rest": 5}, "shares_of_the_lowest_empty_state_percent": {"Ru 4d": 36, "Ca 3d": 28, "N 2p": 27, "the rest": 9}}, "structure": {"cell": {"a": 6.022, "b": 6.035, "c": 8.573, "alpha": 87.48, "beta": 70.16, "gamma": 69.34}, "sites": [["Ca", "2i", 0.0612, 0.2338, 0.4317], ["Ca", "2i", 0.1908, 0.2265, 0.0192], ["Ca", "2i", 0.2689, 0.7166, 0.1533], ["Ca", "2i", 0.4289, 0.2926, 0.6209], ["Ru", "2i", 0.382, 0.8003, 0.7564], ["N", "2i", 0.1708, -0.0002, 0.6614], ["N", "2i", 0.2695, 0.554, 0.8907], ["N", "2i", 0.3008, 0.4828, 0.3829], ["N", "2i", 0.4206, 0.0232, 0.2018]], "relaxed_in": "r²SCAN", "starting_structure": "a calculated one from the Materials Project"}, "ground_state": {"method": "r²SCAN", "program": "our DFT code", "energy_above_hull_meV_per_atom": 95, "magnetic_order": "none"}, "notes_on_the_results": {"notes": ["The remaining notes are on the crystal's structure and ground state.", "In r²SCAN, a gap as narrow as this crystal's is often half the real one, or less."]}, "run_times": {"this_property": ["Our DFT code, r²SCAN single point with density of states, 2 runs (18 atoms, 120 k-points, 770-point k-mesh for the density of states): 61 to 62 s each on 16 vCPUs (AMD EPYC).", "Of these, the runs added for the analysis of the shells (methods run: r²SCAN) used 16 vCPU-minutes.", "Of these, the runs added for the analysis of the band edges (methods run: r²SCAN) used 17 vCPU-minutes.", "A calculation may also rest on runs that weren't added for it."]}}